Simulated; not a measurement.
{"formula": "Sc8Fe2Rh", "space_group": "C2/m", "property": "orbital make-up of the electronic states", "method": {"name": "r²SCAN, with Löwdin's projections of the states", "program": "our DFT code", "known_error": "In our tests on 61 crystals, our DFT code and VASP agreed within 0.05 eV on a centre and 1 point on a share nine times in ten, but another choice of orbitals often changes a share by 10 to 60% of itself, and typically moves a centre by 0.1 eV, or by 0.3 for an early metal's d and 0.7 for a metal's p."}, "notes": ["Our DFT code projects the states on free atoms' orbitals, made orthogonal by Löwdin's method, and our own script averages over energy, so counts and shares are approximate.", "A shell's centre is the mean energy of the middle 80% of its filled states, over all its element's atoms, and its marks are the means around their 10% and 90% points. Its count includes its share of the bonds, so a formally empty shell has one too.", "Energies are from the Fermi level, and states are counted down to −12 eV, or −17 for Sc 3d. A shell may have gaps between its marks, so its centre is a mean and needn't be a level. Weight in a distant band can pull a mark far out, and the centre too.", "Densities of states are of both spins, and are converged to about 5%, except beside narrow peaks and in dips. Those at the Fermi level are averaged over about 0.1 eV, so beside a steep edge they take in its tail.", "The rest of the states lies in shells that aren't named, such as most elements' outer s, or in no orbital, as between the atoms. Most metals' empty p shells aren't projected on, so their neighbours' counts and shares take in part of that weight.", "The d shell of Sc is wide enough to take in part of the neighbours' states, so its weight in the filled states and at the Fermi level can be too high.", "The remaining notes are on the crystal's structure and ground state.", "r²SCAN puts the magnetic metals Cr, Fe and Co too low in energy beside many of their compounds, so one that has been made can seem unstable, most of all where that element is among its competing phases.", "r²SCAN can give a metal moments that are too large, or that the real one lacks, and can choose the wrong order."], "structure": {"cell": {"a": 7.854, "b": 11.695, "c": 5.188, "beta": 108.54}, "sites": [["Sc", "4g", 0, 0.2167, 0], ["Sc", "4i", 0.3627, 0, 0.1867], ["Sc", "8j", 0.2022, 0.131, 0.5995], ["Fe", "4h", 0, 0.3134, 0.5], ["Rh", "2a", 0, 0, 0]], "relaxed_in": "r²SCAN", "starting_structure": "a calculated one from the Alexandria database"}, "values": {"filled_shells": {"Sc 3d": {"electrons_per_atom": 1.9, "centre_eV": -1.48, "lower_mark_eV": -3.0, "upper_mark_eV": -0.3}, "Fe 3d": {"electrons_per_atom": 6.9, "centre_eV": -1.97, "lower_mark_eV": -2.8, "upper_mark_eV": -0.7}, "Rh 4d": {"electrons_per_atom": 8.5, "centre_eV": -2.79, "lower_mark_eV": -3.3, "upper_mark_eV": -1.8}}, "states_at_the_fermi_level_per_eV_per_atom": 0.74, "mean_states_per_eV_per_atom_in_ranges_from_the_fermi_level": {"−1.5 to 0 eV": 0.96, "−0.3 to 0 eV": 0.77, "0 to 0.3 eV": 0.82, "0 to 1.5 eV": 1.3}, "shares_at_the_fermi_level_percent": {"Sc 3d": 66, "Fe 3d": 11, "Rh 4d": 1, "the rest": 22}, "states_at_the_fermi_level_per_eV_per_atom_of_its_element": {"Sc 3d": 0.67, "Fe 3d": 0.46, "Rh 4d": 0.11}}, "ground_state": {"method": "r²SCAN", "program": "our DFT code", "energy_above_hull_meV_per_atom": 154, "magnetic_order": "antiferromagnetic"}, "notes_on_the_results": {"notes": ["Within 1.5 eV of the Fermi level the density of states, per eV and atom and averaged over about 0.1 eV, is highest (1.70) at +1.00 eV. Within 1.5 eV of the Fermi level it is lowest (0.63) at −0.45 eV."]}, "run_times": {"this_property": ["Our DFT code, r²SCAN single point with density of states (22 atoms, 144 k-points, 847-point k-mesh for the density of states, spin-polarised): 2.7 min on 16 vCPUs (AMD EPYC)."]}}